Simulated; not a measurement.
{"formula": "Sr3MgCoO6", "space_group": "C2/c", "property": "infrared spectrum", "method": {"name": "r²SCAN+U (U = 2.3 eV on Co), from the harmonic vibrations at Γ and the Born charges, with those charges from Berry phases, and with the electronic permittivity in HSE06", "program": "dft", "known_error": "In our tests of r²SCAN on 200 measured infrared and Raman lines of 41 crystals, half of the frequencies were within 1.6% and nine in ten within 7%, soft ones worst, but no intensity was compared with a measurement; none of those tests was on a magnet."}, "notes": ["In our tests HSE06's electronic permittivity was 5% below the measured one in MnO, and 7 to 25% below PBEsol+U's in four oxides.", "By symmetry, the optical modes are 14Ag + 16Bg, seen in Raman spectra alone; and 16Au + 17Bu, seen in infrared spectra alone.", "Only a few kinds of bond are examined in naming a mode's motion, so it may also stretch others.", "The lines are at their harmonic, transverse frequencies. Stability away from Γ wasn't calculated. Intensities are areas, averaged over directions and for a mole of the formula as it's written. A relative one has the largest as 100, and is null where symmetry forbids the line. Brackets give the direction of the field that is absorbed. Only the main shares of the kinetic energy are given.", "The remaining notes are on the crystal's structure and ground state.", "The crystal's structure is within 0.1 Å of space group R-3c.", "In our tests on oxides, the gap in r²SCAN with a U missed measured ones by 0.5 eV on average, and was about as often too wide as too narrow.", "r²SCAN+U can choose the wrong magnetic order, or give one to a crystal that really has none.", "With a U, an order of the d orbitals can distort a crystal far more than it really does."], "caution": "The crystal's structure or ground state is in some doubt; see the notes after the results.", "values": {"infrared_active_lines": 33, "strongest_line_cm-1": 372, "its_intensity_km_per_mol": 1193, "total_intensity_km_per_mol": 6825, "highest_polar_longitudinal_frequency_cm-1": 639, "lines": [{"frequency_cm-1": 122, "symmetry": "Bg", "relative_intensity": null, "raman_active": true, "kinetic_energy": "Sr 99%"}, {"frequency_cm-1": 123, "symmetry": "Ag", "relative_intensity": null, "raman_active": true, "kinetic_energy": "Sr 98%"}, {"frequency_cm-1": 127, "symmetry": "Au (∥ b)", "relative_intensity": 0, "raman_active": false, "kinetic_energy": "Sr 98%"}, {"frequency_cm-1": 127, "symmetry": "Bu (⊥ b)", "relative_intensity": 0, "raman_active": false, "kinetic_energy": "Sr 98%"}, {"frequency_cm-1": 130, "symmetry": "Bu (⊥ b)", "relative_intensity": 0, "raman_active": false, "kinetic_energy": "Sr 92%"}, {"frequency_cm-1": 131, "symmetry": "Ag", "relative_intensity": null, "raman_active": true, "kinetic_energy": "Sr 98%"}, {"frequency_cm-1": 132, "symmetry": "Bg", "relative_intensity": null, "raman_active": true, "kinetic_energy": "Sr 97%"}, {"frequency_cm-1": 147, "symmetry": "Ag", "relative_intensity": null, "raman_active": true, "kinetic_energy": "Sr 85%"}, {"frequency_cm-1": 151, "symmetry": "Bg", "relative_intensity": null, "raman_active": true, "kinetic_energy": "Sr 85%"}, {"frequency_cm-1": 171, "symmetry": "Bu (⊥ b)", "relative_intensity": 14, "raman_active": false, "kinetic_energy": "Sr 46%, Co 22%, O 18%"}, {"frequency_cm-1": 172, "symmetry": "Au (∥ b)", "relative_intensity": 2, "raman_active": false, "kinetic_energy": "Sr 73%, Co 16%"}, {"frequency_cm-1": 173, "symmetry": "Bu (⊥ b)", "relative_intensity": 2, "raman_active": false, "kinetic_energy": "Sr 72%, Co 17%"}, {"frequency_cm-1": 176, "symmetry": "Au (∥ b)", "relative_intensity": 0, "raman_active": false, "kinetic_energy": "Sr 95%"}, {"frequency_cm-1": 181, "symmetry": "Bg", "relative_intensity": null, "raman_active": true, "kinetic_energy": "Sr 92%"}, {"frequency_cm-1": 183, "symmetry": "Ag", "relative_intensity": null, "raman_active": true, "kinetic_energy": "Sr 86%"}, {"frequency_cm-1": 187, "symmetry": "Bg", "relative_intensity": null, "raman_active": true, "kinetic_energy": "Sr 95%"}, {"frequency_cm-1": 209, "symmetry": "Bu (⊥ b)", "relative_intensity": 25, "raman_active": false, "kinetic_energy": "O 41%, Co 40%, Sr 19%"}, {"frequency_cm-1": 212, "symmetry": "Au (∥ b)", "relative_intensity": 41, "raman_active": false, "kinetic_energy": "O 41%, Co 34%, Sr 23%"}, {"frequency_cm-1": 219, "symmetry": "Au (∥ b)", "relative_intensity": 22, "raman_active": false, "kinetic_energy": "Sr 40%, O 34%, Co 22%"}, {"frequency_cm-1": 220, "symmetry": "Bg", "relative_intensity": null, "raman_active": true, "kinetic_energy": "O 42%, Mg 37%, Sr 21%"}, {"frequency_cm-1": 221, "symmetry": "Bu (⊥ b)", "relative_intensity": 37, "raman_active": false, "kinetic_energy": "Sr 45%, O 34%, Co 16%"}, {"frequency_cm-1": 226, "symmetry": "Bg", "relative_intensity": null, "raman_active": true, "kinetic_energy": "O 99%"}, {"frequency_cm-1": 230, "symmetry": "Ag", "relative_intensity": null, "raman_active": true, "kinetic_energy": "O 50%, Mg 25%, Sr 25%"}, {"frequency_cm-1": 234, "symmetry": "Ag", "relative_intensity": null, "raman_active": true, "kinetic_energy": "O 98%"}, {"frequency_cm-1": 246, "symmetry": "Bg", "relative_intensity": null, "raman_active": true, "kinetic_energy": "O 98%"}, {"frequency_cm-1": 253, "symmetry": "Ag", "relative_intensity": null, "raman_active": true, "kinetic_energy": "O 90%"}, {"frequency_cm-1": 267, "symmetry": "Au (∥ b)", "relative_intensity": 0, "raman_active": false, "kinetic_energy": "Co 52%, O 44%"}, {"frequency_cm-1": 276, "symmetry": "Bu (⊥ b)", "relative_intensity": 0, "raman_active": false, "kinetic_energy": "O 90%"}, {"frequency_cm-1": 285, "symmetry": "Au (∥ b)", "relative_intensity": 0, "raman_active": false, "kinetic_energy": "Mg 73%, Co 16%"}, {"frequency_cm-1": 288, "symmetry": "Bu (⊥ b)", "relative_intensity": 3, "raman_active": false, "kinetic_energy": "Mg 72%, Co 15%"}, {"frequency_cm-1": 305, "symmetry": "Au (∥ b)", "relative_intensity": 0, "raman_active": false, "kinetic_energy": "O 88%"}, {"frequency_cm-1": 312, "symmetry": "Ag", "relative_intensity": null, "raman_active": true, "kinetic_energy": "O 56%, Mg 43%"}, {"frequency_cm-1": 315, "symmetry": "Bg", "relative_intensity": null, "raman_active": true, "kinetic_energy": "O 57%, Mg 42%"}, {"frequency_cm-1": 345, "symmetry": "Bg", "relative_intensity": null, "raman_active": true, "kinetic_energy": "Mg 65%, O 31%"}, {"frequency_cm-1": 354, "symmetry": "Au (∥ b)", "relative_intensity": 0, "raman_active": false, "kinetic_energy": "O 98%"}, {"frequency_cm-1": 364, "symmetry": "Bu (⊥ b)", "relative_intensity": 34, "raman_active": false, "kinetic_energy": "O 83%, Mg 16%"}, {"frequency_cm-1": 372, "symmetry": "Bu (⊥ b)", "relative_intensity": 100, "raman_active": false, "kinetic_energy": "Mg 50%, O 48%"}, {"frequency_cm-1": 374, "symmetry": "Ag", "relative_intensity": null, "raman_active": true, "kinetic_energy": "O 100%"}, {"frequency_cm-1": 388, "symmetry": "Bg", "relative_intensity": null, "raman_active": true, "kinetic_energy": "O 98%"}, {"frequency_cm-1": 401, "symmetry": "Bu (⊥ b)", "relative_intensity": 3, "raman_active": false, "kinetic_energy": "O 98%"}, {"frequency_cm-1": 403, "symmetry": "Au (∥ b)", "relative_intensity": 0, "raman_active": false, "kinetic_energy": "O 96%"}, {"frequency_cm-1": 409, "symmetry": "Bu (⊥ b)", "relative_intensity": 3, "raman_active": false, "kinetic_energy": "O 79%, Co 18%"}, {"frequency_cm-1": 411, "symmetry": "Au (∥ b)", "relative_intensity": 0, "raman_active": false, "kinetic_energy": "O 85%"}, {"frequency_cm-1": 430, "symmetry": "Ag", "relative_intensity": null, "raman_active": true, "kinetic_energy": "O 94%"}, {"frequency_cm-1": 434, "symmetry": "Bg", "relative_intensity": null, "raman_active": true, "kinetic_energy": "O 98%"}, {"frequency_cm-1": 441, "symmetry": "Ag", "relative_intensity": null, "raman_active": true, "kinetic_energy": "O 100%"}, {"frequency_cm-1": 442, "symmetry": "Bu (⊥ b)", "relative_intensity": 25, "raman_active": false, "kinetic_energy": "O 76%, Co 20%"}, {"frequency_cm-1": 446, "symmetry": "Au (∥ b)", "relative_intensity": 21, "raman_active": false, "kinetic_energy": "O 77%, Co 19%"}, {"frequency_cm-1": 448, "symmetry": "Bg", "relative_intensity": null, "raman_active": true, "kinetic_energy": "O 72%, Mg 28%"}, {"frequency_cm-1": 461, "symmetry": "Bg", "relative_intensity": null, "raman_active": true, "kinetic_energy": "O 100%", "motion": "stretches Co–O"}, {"frequency_cm-1": 475, "symmetry": "Bu (⊥ b)", "relative_intensity": 11, "raman_active": false, "kinetic_energy": "O 74%, Co 26%"}, {"frequency_cm-1": 483, "symmetry": "Au (∥ b)", "relative_intensity": 35, "raman_active": false, "kinetic_energy": "O 63%, Co 35%", "motion": "stretches Co–O"}, {"frequency_cm-1": 485, "symmetry": "Ag", "relative_intensity": null, "raman_active": true, "kinetic_energy": "O 100%"}, {"frequency_cm-1": 497, "symmetry": "Bu (⊥ b)", "relative_intensity": 41, "raman_active": false, "kinetic_energy": "O 59%, Co 38%", "motion": "stretches Co–O"}, {"frequency_cm-1": 506, "symmetry": "Bu (⊥ b)", "relative_intensity": 53, "raman_active": false, "kinetic_energy": "O 57%, Co 31%", "motion": "stretches Co–O"}, {"frequency_cm-1": 507, "symmetry": "Bg", "relative_intensity": null, "raman_active": true, "kinetic_energy": "O 92%", "motion": "stretches Co–O"}, {"frequency_cm-1": 511, "symmetry": "Ag", "relative_intensity": null, "raman_active": true, "kinetic_energy": "O 94%", "motion": "stretches Co–O"}, {"frequency_cm-1": 527, "symmetry": "Au (∥ b)", "relative_intensity": 1, "raman_active": false, "kinetic_energy": "O 81%, Co 19%"}, {"frequency_cm-1": 536, "symmetry": "Bu (⊥ b)", "relative_intensity": 43, "raman_active": false, "kinetic_energy": "O 77%, Co 21%", "motion": "stretches Co–O"}, {"frequency_cm-1": 538, "symmetry": "Au (∥ b)", "relative_intensity": 0, "raman_active": false, "kinetic_energy": "O 78%, Co 22%", "motion": "stretches Co–O"}, {"frequency_cm-1": 545, "symmetry": "Au (∥ b)", "relative_intensity": 54, "raman_active": false, "kinetic_energy": "O 75%, Co 22%", "motion": "stretches Co–O"}, {"frequency_cm-1": 599, "symmetry": "Bg", "relative_intensity": null, "raman_active": true, "kinetic_energy": "O 98%", "motion": "stretches Co–O"}, {"frequency_cm-1": 608, "symmetry": "Ag", "relative_intensity": null, "raman_active": true, "kinetic_energy": "O 100%", "motion": "stretches Co–O"}]}, "structure": {"cell": {"a": 9.005, "b": 9.539, "c": 6.595, "beta": 94.61}, "sites": [["Sr", "4e", 0, 0.1153, 0.25], ["Sr", "8f", 0.1832, 0.4325, 0.3844], ["Mg", "4e", 0, 0.7488, 0.25], ["Co", "4c", 0.25, 0.25, 0], ["O", "8f", 0.0681, 0.3442, 0.038], ["O", "8f", 0.13, 0.0935, 0.9116], ["O", "8f", 0.223, 0.3138, 0.722]], "relaxed_in": "r²SCAN+U (U = 2.3 eV on Co)", "starting_structure": "a guess, made by putting other elements into another crystal's structure, and relaxing or resizing it with learned potentials"}, "ground_state": {"method": "r²SCAN+U", "program": "dft", "energy_above_hull_meV_per_atom": 0, "magnetic_order": "ferromagnetic", "kind_of_order_is_decided_in_this_method": false}, "notes_on_the_results": {"notes": ["The Born charges, as means over directions and each element's atoms, are 2.62 for Sr, 1.83 for Mg, 2.67 for Co and −2.06 for O. A line's dipole needn't follow from the mean Born charges, since their principal values run from 2.06 to 3.14 for Sr, from 1.21 to 3.07 for Mg and from −3.14 to −1.49 for O.", "The remaining notes are on the crystal's structure and ground state.", "The crystal's relaxation began in space group R-3c with 22 atoms in the primitive cell, and didn't keep that symmetry.", "The magnetic order is undecided, since the lowest states are too close to rank with confidence.", "The gap depends on the order: in r²SCAN+U and on the same k-points, another state, with opposed spins and no net moment, has a gap that is 0.15 eV wider."]}, "run_times": {"this_property": ["r²SCAN+U finite-difference Γ-point phonons with their ground state (22 atoms, 54 k-points, spin-polarised): 20 min on 16 vCPUs (Intel Xeon).", "r²SCAN+U single point with Berry-phase polarisation, 34 runs (22 atoms, 5×5×5 k-mesh, spin-polarised): 26 s to 2.5 min each on 16 vCPUs, summing to 41 min.", "HSE06 single point (22 atoms, 16 k-points, spin-polarised): 5.8 min on 16 vCPUs (Intel Xeon).", "HSE06 DFPT permittivity and Born charges with their ground state (22 atoms, 16 k-points, further k-points of its own for the field's response, spin-polarised): 7.4 min on 32 vCPUs (Intel Xeon).", "Together these used 22 vCPU-hours."]}}